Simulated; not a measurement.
{"formula": "In3AsSe2S", "space_group": "Pmn2_1", "property": "orbital make-up of the electronic states", "method": {"name": "r²SCAN+rVV10, with Löwdin's projections of the states", "program": "our DFT code", "known_error": "In our tests on 61 crystals, our DFT code and VASP agreed within 0.05 eV on a centre and 1 point on a share nine times in ten, but another choice of orbitals often changes a share by 10 to 60% of itself, and typically moves a centre by 0.1 eV, or by 0.3 for an early metal's d and 0.7 for a metal's p."}, "notes": ["Our DFT code projects the states on free atoms' orbitals, made orthogonal by Löwdin's method, and our own script averages over energy, so counts and shares are approximate.", "A shell's centre is the mean energy of the middle 80% of its filled states, over all its element's atoms, and its marks are the means around their 10% and 90% points. Its count includes its share of the bonds, so a formally empty shell has one too.", "Energies are from the valence-band top, and states are counted down to −17 eV. A shell may have gaps between its marks, so its centre is a mean and needn't be a level. Weight in a distant band can pull a mark far out, and the centre too.", "The shares of the highest filled and the lowest empty state are means over any states that are degenerate with them. Those within 0.3 eV can differ, since a flatter band nearby can outweigh that state.", "The rest of the states lies in shells that aren't named, such as most elements' outer s, or in no orbital, as between the atoms.", "These states are calculated without spin–orbit coupling, which would split In 5p and Se 4p."], "caution": "Some of these results are doubtful; see the notes after them.", "values": {"filled_shells": {"In 5s": {"electrons_per_atom": 1.0, "centre_eV": -6.35, "lower_mark_eV": -12.4, "upper_mark_eV": -3.8}, "In 5p": {"electrons_per_atom": 1.6, "centre_eV": null, "lower_mark_eV": null, "upper_mark_eV": -1.7}, "As 4s": {"electrons_per_atom": 1.5, "centre_eV": -10.91, "lower_mark_eV": -12.9, "upper_mark_eV": -7.3}, "As 4p": {"electrons_per_atom": 3.8, "centre_eV": -2.86, "lower_mark_eV": -6.0, "upper_mark_eV": -1.2}, "Se 4p": {"electrons_per_atom": 4.5, "centre_eV": -2.43, "lower_mark_eV": -5.2, "upper_mark_eV": -0.7}, "S 3p": {"electrons_per_atom": 4.6, "centre_eV": -3.27, "lower_mark_eV": -5.9, "upper_mark_eV": -1.5}}, "shares_within_0.3_eV_of_the_valence_band_top_percent": {"Se 4p": 92, "In 5p": 3, "S 3p": 2, "As 4p": 1, "the rest": 1}, "shares_within_0.3_eV_of_the_conduction_band_bottom_percent": {"In 5s": 44, "Se 4p": 19, "S 3p": 11, "As 4s": 7, "In 5p": 5, "As 4p": 3, "the rest": 12}, "shares_of_the_highest_filled_state_percent": {"Se 4p": 95, "S 3p": 2, "In 5p": 1, "the rest": 1}, "shares_of_the_lowest_empty_state_percent": {"In 5s": 49, "Se 4p": 18, "S 3p": 9, "As 4s": 7, "In 5p": 3, "the rest": 13}}, "structure": {"cell": {"a": 4.116, "b": 16.499, "c": 5.856}, "sites": [["In", "2a", 0, 0.0679, 0], ["In", "2a", 0, 0.5658, 0.0231], ["In", "2a", 0, 0.8007, 0.0222], ["As", "2a", 0, 0.9323, 0.7688], ["Se", "2a", 0, 0.4264, 0.8072], ["Se", "2a", 0, 0.6832, 0.7476], ["S", "2a", 0, 0.1975, 0.7792]], "relaxed_in": "r²SCAN+rVV10", "starting_structure": "a calculated one, made by putting other elements into a structure from the Materials Project or the Crystallography Open Database and relaxing it with the learned potential PET-OMat"}, "ground_state": {"method": "r²SCAN+rVV10", "program": "our DFT code", "energy_above_hull_meV_per_atom": 36, "magnetic_order": "none"}, "notes_on_the_results": {"notes": ["Part of In 5p lies far down, among the s bands, which pull its lower mark down to −12.7 eV, and can pull its centre too, which comes out at −5.17 eV, so neither is given as a value.", "At the conduction-band bottom the band is so light that few k-points lie near it, so the shares within 0.3 eV of it may be off by 10 points.", "The remaining notes are on the crystal's structure and ground state.", "In r²SCAN+rVV10, a gap as narrow as this crystal's is often half the real one, or less."]}, "run_times": {"this_property": ["Our DFT code, r²SCAN+rVV10 single point with density of states (14 atoms, 105 k-points, 560-point k-mesh for the density of states): 92 s on 16 vCPUs (AMD EPYC)."]}}